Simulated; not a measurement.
{"film": "amorphous InGaZnO₄ (cooled at 3 K/ps)", "defect": "one added H", "series": "Added H atoms in amorphous InGaZnO₄ (cooled at 3 K/ps), from site to site", "method": "Plane-wave PAW DFT in our DFT code, at the one k-point (¼, ¼, ¼) and at the film's own fixed lattice. r²SCAN found the structures, with the middle of a smooth cutoff at 330 eV in the searches and then at 540 eV. HSE06, DD-PBE0 and HISS are single points at those structures, at 510 eV. DD-PBE0 has 1/ε∞ = 0.275 of exact exchange, by the film's calculated ε∞, and HISS is a double range-separated hybrid. An even number of electrons was relaxed without spin, and then tested for a lower magnetic state in r²SCAN, but in the hybrids only at saddles with a narrow gap. \"HSE06, relaxed\" is no single point, but has each structure converged again in HSE06. At each charge DFT relaxed starting structures about the site, and for a full shell that stayed there a learned potential proposed more. The lowest form at the site was taken, which needn't be the lowest in the cell. Where hops were searched, it then settled, step by step, into any lower minimum that it reaches with its electrons kept, either over less than 0.2 eV or, if that minimum is no hop away, by a way no higher than its lowest hop. Values are for the settled form unless they say otherwise. H was searched throughout one sphere, of radius 3.5 Å about an O, so its forms lie at different places. At +1 it's a hydroxyl. At −1 it was searched as H⁻ on metal, and separately as a hydroxyl beside two electrons that metals trap within 4.2 Å of the H, and a level takes the lower of those in each method unless it says otherwise. That second search mostly began by drawing two metals together as the O between them made way. It had no learned potential, hops or settling, so how fast its form arises is unknown, and charge 0 wasn't started from it. A hop moves an O or H by over 1.5 Å to another site, or changes what an H is bonded to. It keeps any trapped electrons at every minimum and saddle on its way, and in r²SCAN has a barrier back of at least 0.15 eV. Its barrier is r²SCAN's highest saddle over the start, with no zero-point energy or correction for images. Where it has several, those within 0.1 eV of that one were tested too, and some lower ones, as where its prefactor is large. Its rate adds the waiting time over any of them that lengthens the wait by a quarter or more in some method. An untested one may still be the slowest. A rate is along that one way, and counts no time in any minimum but the start. A hop's end may fall further. A single hop may be undone, so these aren't the activation energies of diffusion. Climbing-image nudged elastic bands (NEBs) ran towards the likeliest neighbouring minima. A saddle was sought at each hump, and any that converged was relaxed down both sides, until saddles, or NEBs with no hump, joined the two ends, or a few rounds had run. The lowest hops found are given, with each sort of end in turn. Rates are from harmonic transition-state theory with quantum modes and no thermal expansion, times Skodje and Truhlar's tunnelling factor for a parabolic barrier. A prefactor is one saddle's rate divided by exp(−barrier/kT), so it includes the zero-point energy, which the barrier leaves out. Every method's rate has r²SCAN's prefactor, in which any other mode within 15 cm⁻¹ of zero counts as 15. The modes are the whole cell's, at the lower cutoff. Structures and charges are r²SCAN's. In, Ga and Zn count as bonded to O within 2.65, 2.35 and 2.5 Å, and to H within 2.45, 2.2 and 2.25. A bond to O is broken or made if it passes that by 0.15 Å on both sides. Coordinates are in Å from the O, the vacant site, the H or the middle of two H.", "film's_making": "The film is modelled by 8 cubic, periodic and stoichiometric cells of 168 atoms, with no surface and no hydrogen of their own. A learned potential cooled each from a melt, at 3 K/ps from 1,900 to 700 K, at no pressure. r²SCAN relaxed the cells to zero pressure, though a cube keeps a shear stress of about 1 GPa, and aged them: it put a vacancy (neutral, and +2) or a proton at each O, or a hydride beside each metal atom, relaxed, undid that and relaxed again, and kept any form that was over 0.04 eV lower with no O–O or metal–metal bond. A wider search can still find lower ones. A sputtered or ALD film isn't made so, and its structure may differ.", "known_errors": "At 34 sites r²SCAN's search was repeated with twice the effort and another seed. Of their 50 lowest barriers, 37 stayed within 0.05 eV. The rest moved by a median of 24%, and three several-fold, mostly as the defect began in another form. At the full cutoff and with opposite finite differences, 12 hops' r²SCAN prefactors moved by 0.08 of a decade (root mean square; 20%), but the harmonic approximation itself wasn't tested. Converged again in cells eight times as large, in r²SCAN at the lower cutoff, 61 barriers moved by 0.10 eV (root mean square; 12% of their mean), and most where the defect rearranges the film widely. Nine more had saddles whose filled level lay over r²SCAN's conduction edge or within 0.3 eV of it, and at least four of those ionised. Even with their electrons kept at the defect, the nine fell by 25% on average (17% in HSE06 at those structures), and two by over 75%. At the same structures, 31 r²SCAN barriers differed in VASP by 0.05 eV (root mean square; 6%). Against the RPA at the same structures, 36 barriers of defects with H were on average 12% lower in r²SCAN, and 7 to 8% in HSE06 and DD-PBE0, while HISS's scattered by 12%. For 24 of bare vacancies, the root mean square difference was 5% in HSE06 and DD-PBE0, 10% in r²SCAN and 14% in HISS. ", "lab_check": "We found no measurement of single hops in a film, or of H⁻'s, so only H⁺'s long-range diffusion was tested. For H⁺ in crystalline In₂O₃, HSE06's diffusivity at 450 °C was 6 times the measured one, within our bar of 30 times, but its activation energy was 44% (0.21 eV) too high, which misses our bar of 25%. In amorphous InGaZnO₄, HSE06's diffusivity (a geometric mean of eight cells) was off from four measured ones by a factor of 12 (from the logarithms' root mean square), within the bar of 30, being about 12 times too low at 100 °C and 19 times too high at 400. Its activation energy was 54% (0.44 eV) over the slope through those four, which misses the bar of 25%, and the other methods' were 46 to 68% over. The search was widened after the first comparison, in which HSE06 had a factor of 14 and 61%. The four are from one study, by way of a later paper's figure, of films rich in H whose ratio we took to be 1:1:1, and don't lie on one line: deuterium's slope up to 200 °C is 0.89 eV, and H's from 300 °C is 1.29. In crystalline ZnO, where we set no bar as measured slopes disagree, HSE06's diffusivity at 300 °C was about 85 times two measured ones, which traps may lower. Models of films' anneals and transistors' drift that were built on like calculations have missed their tests against measurements.", "cell": {"atoms": "In24 Ga24 Zn24 O96", "side_Å": 12.9, "film's_density_g/cm³": 5.88}, "site": "cell 7, site 81, an O that was chosen at random, apart from its cell's others", "charges": [{"charge": "+1", "start": {"hydrogen_is": "a hydroxyl", "hydrogen": [{"nearest_O_Å": 1.004, "next_O_Å": 1.67, "between_those_O_Å": 2.65, "nearest_O's_metals": "Ga at 1.84 Å (4 O), In at 2.12 Å (5 O)", "Bader_charge_e": 0.64}]}, "search": "17 relaxations at neighbouring places, 27 NEBs and 32 saddles, after pooling with another search in this cell", "hops": [{"hop": "the proton moves to another O", "saddles_on_the_way": 2, "at_the_highest": "a rearrangement on the way", "H_moves_Å": [2.97], "film's_change": {"furthest_move": "In by 1.66 Å", "move_over_0.5_Å": "1 In and 1 O", "bonds_broken": "2 In–O", "bonds_made": "2 In–O"}, "saddle": {"its_unstable_mode_moves_most": "In", "hydrogen": [{"nearest_O_Å": 0.97, "next_O_Å": 2.39, "between_those_O_Å": 3.15, "nearest_O's_metals": "Ga at 1.87 Å (4 O), In at 2.10 Å (4 O)", "Bader_charge_e": 0.62}], "atoms_within_3.5_Å_of_the_moving_H_xyz": "H 0.00 0.00 0.00; O -0.15 0.09 0.95; O 1.81 0.54 -1.47; Ga 0.24 1.78 1.64; O 0.70 -2.20 -0.98; In -1.86 -0.89 1.67; Ga 1.41 -1.08 -2.27; Ga 2.87 0.93 -0.02; O -2.98 0.80 -0.18; O 2.09 1.88 1.34; O -0.92 2.94 0.92; O -2.56 -1.81 -1.03; O -0.81 -2.65 1.90", "imaginary_wavenumber_cm⁻¹": 70}, "end": {"hydrogen_is": "a hydroxyl", "hydrogen": [{"nearest_O_Å": 1.013, "next_O_Å": 1.58, "between_those_O_Å": 2.54, "nearest_O's_metals": "Ga at 1.87 Å (5 O), Zn at 2.05 Å (4 O), Zn at 2.22 Å (5 O)", "Bader_charge_e": 0.62}]}, "end_over_the_start_eV": {"r²SCAN": -0.04, "HSE06": -0.07, "DD-PBE0": -0.07, "HISS": -0.04, "HSE06, relaxed": -0.08}, "barrier_eV": {"r²SCAN": 0.49, "HSE06": 0.57, "DD-PBE0": 0.6, "HISS": 0.72, "HSE06, relaxed": 0.56}, "barrier's_range_across_methods": {"eV": 0.24, "percent_of_their_mean": 40}, "zero-point_change_eV": -0.06, "rates": {"100 °C": {"prefactor_THz": 57.0, "log10_of_the_rate_per_second": {"r²SCAN": 7.1, "HSE06": 6.1, "DD-PBE0": 5.7, "HISS": 4.0, "HSE06, relaxed": 6.2}, "range_in_decades": 3.2, "H's_rate_over_D's": 0.9}, "250 °C": {"prefactor_THz": 51.0, "log10_of_the_rate_per_second": {"r²SCAN": 9.0, "HSE06": 8.2, "DD-PBE0": 8.0, "HISS": 6.7, "HSE06, relaxed": 8.3}, "range_in_decades": 2.3, "H's_rate_over_D's": 0.9}, "400 °C": {"prefactor_THz": 50.0, "log10_of_the_rate_per_second": {"r²SCAN": 10.0, "HSE06": 9.4, "DD-PBE0": 9.2, "HISS": 8.3, "HSE06, relaxed": 9.5}, "range_in_decades": 1.8, "H's_rate_over_D's": 0.9}}}, {"hop": "the proton moves to another O", "saddles_on_the_way": 2, "H_moves_Å": [3.7], "film's_change": {"furthest_move": "In by 1.63 Å", "move_over_0.5_Å": "1 In, 3 O and 2 Zn", "bonds_broken": "2 In–O and 3 Zn–O", "bonds_made": "2 In–O and 2 Zn–O"}, "saddle": {"its_unstable_mode_moves_most": "H", "hydrogen": [{"nearest_O_Å": 1.213, "next_O_Å": 1.31, "between_those_O_Å": 2.51, "nearest_O's_metals": "Ga at 1.83 Å (4 O), In at 2.10 Å (5 O)", "Bader_charge_e": 0.61}], "atoms_within_3.5_Å_of_the_moving_H_xyz": "H 0.00 0.00 0.00; O -0.89 0.81 -0.17; O 0.84 -0.95 0.32; Zn -0.35 -1.08 2.00; O -1.84 -1.69 0.67; Ga -0.74 2.50 0.50; O -0.27 -1.38 -2.30; In -0.34 -2.63 -0.62; In -2.82 -0.01 -0.23; Ga 1.88 1.90 -1.22; Zn 2.78 -1.06 -0.15; O 1.11 2.78 0.17; O -1.42 0.28 2.87; O 0.92 1.49 -2.73; Ga 0.41 -0.11 -3.46; O 3.28 0.75 -0.96", "imaginary_wavenumber_cm⁻¹": 1133}, "end": {"hydrogen_is": "a hydroxyl", "hydrogen": [{"nearest_O_Å": 0.984, "next_O_Å": 2.01, "between_those_O_Å": 2.92, "nearest_O's_metals": "Zn at 2.02 Å (4 O), Zn at 2.20 Å (4 O), In at 2.31 Å (6 O)", "Bader_charge_e": 0.6}]}, "end_over_the_start_eV": {"r²SCAN": 0.38, "HSE06": 0.35, "DD-PBE0": 0.35, "HISS": 0.36, "HSE06, relaxed": 0.34}, "barrier_eV": {"r²SCAN": 0.81, "HSE06": 0.83, "DD-PBE0": 0.85, "HISS": 0.96, "HSE06, relaxed": 0.82}, "barrier's_range_across_methods": {"eV": 0.15, "percent_of_their_mean": 18}, "zero-point_change_eV": -0.13, "rates": {"100 °C": {"prefactor_THz": 460.0, "log10_of_the_rate_per_second": {"r²SCAN": 3.8, "HSE06": 3.5, "DD-PBE0": 3.2, "HISS": 1.7, "HSE06, relaxed": 3.5}, "range_in_decades": 2.0, "H's_rate_over_D's": 5.7}, "250 °C": {"prefactor_THz": 110.0, "log10_of_the_rate_per_second": {"r²SCAN": 6.3, "HSE06": 6.0, "DD-PBE0": 5.8, "HISS": 4.8, "HSE06, relaxed": 6.1}, "range_in_decades": 1.5, "H's_rate_over_D's": 3.1}, "400 °C": {"prefactor_THz": 54.0, "log10_of_the_rate_per_second": {"r²SCAN": 7.7, "HSE06": 7.5, "DD-PBE0": 7.4, "HISS": 6.6, "HSE06, relaxed": 7.6}, "range_in_decades": 1.1, "H's_rate_over_D's": 2.4}}}, {"hop": "the proton moves to another O", "saddles_on_the_way": 1, "at_the_highest": "a rearrangement on the way", "H_moves_Å": [3.26], "film's_change": {"furthest_move": "In by 1.45 Å", "move_over_0.5_Å": "1 In, 3 O and 1 Zn", "bonds_broken": "2 In–O and 1 Zn–O", "bonds_made": "1 In–O"}, "saddle": {"its_unstable_mode_moves_most": "H", "hydrogen": [{"nearest_O_Å": 0.969, "next_O_Å": 2.53, "between_those_O_Å": 3.18, "nearest_O's_metals": "Ga at 1.89 Å (4 O), Zn at 2.00 Å (4 O)", "Bader_charge_e": 0.61}], "atoms_within_3.5_Å_of_the_moving_H_xyz": "H 0.00 0.00 0.00; O -0.91 -0.31 0.08; Ga -1.44 -1.58 -1.22; Zn 0.01 2.48 -0.06; O 0.77 1.75 -1.66; O 1.92 -1.11 1.30; O 1.24 1.73 1.43; Zn -2.03 -0.10 1.72; In 0.31 -2.24 1.57; O -0.79 -0.79 -2.77; O -0.36 -2.98 -0.48; Ga 2.30 0.41 2.14; O -1.81 2.57 0.44; Ga 0.26 0.71 -3.10; O -1.56 -1.90 2.32", "imaginary_wavenumber_cm⁻¹": 114}, "end": {"hydrogen_is": "a hydroxyl", "hydrogen": [{"nearest_O_Å": 0.986, "next_O_Å": 1.94, "between_those_O_Å": 2.91, "nearest_O's_metals": "Ga at 1.92 Å (4 O), Zn at 2.05 Å (4 O), Zn at 2.20 Å (4 O)", "Bader_charge_e": 0.61}]}, "end_over_the_start_eV": {"r²SCAN": 0.76, "HSE06": 0.79, "DD-PBE0": 0.81, "HISS": 0.91, "HSE06, relaxed": 0.78}, "barrier_eV": {"r²SCAN": 0.93, "HSE06": 0.96, "DD-PBE0": 0.98, "HISS": 1.1, "HSE06, relaxed": 0.95}, "barrier's_range_across_methods": {"eV": 0.17, "percent_of_their_mean": 18}, "zero-point_change_eV": -0.06, "rates": {"100 °C": {"prefactor_THz": 99.0, "log10_of_the_rate_per_second": {"r²SCAN": 1.5, "HSE06": 1.0, "DD-PBE0": 0.7, "HISS": -0.9, "HSE06, relaxed": 1.1}, "range_in_decades": 2.3, "H's_rate_over_D's": 1.0}, "250 °C": {"prefactor_THz": 91.0, "log10_of_the_rate_per_second": {"r²SCAN": 5.0, "HSE06": 4.7, "DD-PBE0": 4.5, "HISS": 3.4, "HSE06, relaxed": 4.8}, "range_in_decades": 1.7, "H's_rate_over_D's": 0.9}, "400 °C": {"prefactor_THz": 92.0, "log10_of_the_rate_per_second": {"r²SCAN": 7.0, "HSE06": 6.8, "DD-PBE0": 6.6, "HISS": 5.7, "HSE06, relaxed": 6.8}, "range_in_decades": 1.3, "H's_rate_over_D's": 0.9}}}]}, {"charge": "−1", "start": {"hydrogen_is": "H on metal", "hydrogen": [{"nearest_O_Å": 2.552, "its_metals": "Ga at 1.63 Å (3 O), In at 2.13 Å (5 O)", "Bader_charge_e": -0.45}]}, "search": "40 relaxations at neighbouring places, 27 NEBs and 34 saddles", "ionising": "It can give electrons to the conduction band, as it becomes a hydroxyl. In r²SCAN the lowest such way found has its top 1.49 eV over the start. That is only an upper bound, and has no rate, since the band lies well over its true edge at this k-point.", "hops": [{"hop": "H moves among the metals", "saddles_on_the_way": 2, "at_the_highest": "a rearrangement on the way", "H_moves_Å": [3.3], "film's_change": {"furthest_move": "O by 0.85 Å", "move_over_0.5_Å": "1 O, 2 Ga and 1 Zn", "bonds_broken": "1 Ga–O and 1 Zn–O", "bonds_made": "2 In–O and 2 Ga–O"}, "saddle": {"its_unstable_mode_moves_most": "H", "hydrogen": [{"nearest_O_Å": 2.576, "its_metals": "Zn at 1.81 Å (3 O), In at 1.95 Å (5 O)", "Bader_charge_e": -0.45}], "atoms_within_3.5_Å_of_the_moving_H_xyz": "H 0.00 0.00 0.00; Zn -1.60 0.39 -0.75; In 0.74 -1.21 -1.33; O -0.65 0.27 -2.48; O -1.11 -2.23 -0.70; O -1.96 1.87 0.40; Ga 2.60 1.20 -0.50; O 2.63 -0.38 -1.33; O -0.52 0.60 2.90; O 1.98 -1.21 1.95; O 1.46 2.43 -1.22; Zn 0.26 -1.18 2.92; Ga -1.96 1.45 2.17; Zn 0.02 2.16 -2.56; O 1.60 -2.99 -0.41; Zn -0.05 -3.36 0.63", "imaginary_wavenumber_cm⁻¹": 62}, "end": {"hydrogen_is": "H on metal", "hydrogen": [{"nearest_O_Å": 2.584, "its_metals": "Zn at 1.67 Å (4 O), Zn at 1.68 Å (3 O)", "Bader_charge_e": -0.41}]}, "end_over_the_start_eV": {"r²SCAN": 0.11, "HSE06": 0.15, "DD-PBE0": 0.16, "HISS": 0.21, "HSE06, relaxed": 0.14}, "barrier_eV": {"r²SCAN": 0.73, "HSE06": 0.74, "DD-PBE0": 0.74, "HISS": 0.79, "HSE06, relaxed": 0.74}, "barrier's_range_across_methods": {"eV": 0.07, "percent_of_their_mean": 9}, "zero-point_change_eV": 0.0, "other_saddles_that_slow_it": [{"over_r²SCAN's_highest_eV": {"r²SCAN": -0.04, "HSE06": -0.04, "DD-PBE0": -0.04, "HISS": -0.07}, "imaginary_wavenumber_cm⁻¹": 160, "zero-point_change_eV": 0.0, "prefactor_THz": {"100 °C": 0.22, "250 °C": 0.21, "400 °C": 0.21}}], "rates": {"100 °C": {"prefactor_THz": 0.7, "log10_of_the_rate_per_second": {"r²SCAN": 1.7, "HSE06": 1.5, "DD-PBE0": 1.6, "HISS": 1.0, "HSE06, relaxed": 1.6}, "range_in_decades": 0.7, "H's_rate_over_D's": 1.4}, "250 °C": {"prefactor_THz": 0.65, "log10_of_the_rate_per_second": {"r²SCAN": 4.4, "HSE06": 4.3, "DD-PBE0": 4.3, "HISS": 4.0, "HSE06, relaxed": 4.3}, "range_in_decades": 0.5, "H's_rate_over_D's": 1.3}, "400 °C": {"prefactor_THz": 0.62, "log10_of_the_rate_per_second": {"r²SCAN": 5.9, "HSE06": 5.8, "DD-PBE0": 5.9, "HISS": 5.6, "HSE06, relaxed": 5.9}, "range_in_decades": 0.4, "H's_rate_over_D's": 1.2}}, "notes": ["Its rates, and H's over D's (in r²SCAN), count the other saddle given too, while the barrier and the prefactor beside them are those of r²SCAN's highest alone. A height over it is from single points at both saddles, as the search left them, with spin tested only at a narrow gap. Relaxed HSE06 takes HSE06's."]}, {"hop": "from H on metal to a hydroxyl", "saddles_on_the_way": 3, "H_moves_Å": [3.35], "film's_change": {"furthest_move": "In by 1.38 Å", "move_over_0.5_Å": "1 In, 2 Zn, 2 O and 1 Ga", "bonds_broken": "3 In–O and 1 Zn–O", "bonds_made": "2 In–O, 1 Ga–O and 2 Zn–O"}, "saddle": {"its_unstable_mode_moves_most": "H", "hydrogen": [{"nearest_O_Å": 1.504, "its_metals": "In at 1.79 Å (4 O), Ga at 2.18 Å (4 O)", "Bader_charge_e": -0.03}], "atoms_within_3.5_Å_of_the_moving_H_xyz": "H 0.00 0.00 0.00; O 1.41 0.26 0.44; In -1.67 -0.61 0.19; Ga 0.66 1.86 0.93; O -0.58 -2.42 1.08; Zn 0.90 -1.68 2.24; O 0.97 -2.16 -1.80; O -0.61 2.96 0.21; Ga 2.85 0.98 -0.62; O 2.12 0.67 -2.32; O -0.13 -0.41 3.25; O -2.92 1.03 -1.07; O -2.40 -1.63 -1.78", "imaginary_wavenumber_cm⁻¹": 658}, "end": {"hydrogen_is": "a hydroxyl", "hydrogen": [{"nearest_O_Å": 0.975, "next_O_Å": 2.08, "between_those_O_Å": 3.01, "nearest_O's_metals": "Ga at 1.96 Å (3 O), Ga at 1.97 Å (5 O)", "Bader_charge_e": 0.6}], "trapped_electrons": {"of_the_highest_filled_level": "In with 3 O has 21% (and gains 0.70 e), Ga with 3 O has 16% (and gains 0.44 e)", "closest_of_those_metals": "In–Ga at 2.55 Å, against 3.32 in the perfect film"}}, "end_over_the_start_eV": {"r²SCAN": -0.65, "HSE06": -0.68, "DD-PBE0": -0.65, "HISS": -0.49, "HSE06, relaxed": -0.67}, "barrier_eV": {"r²SCAN": 0.86, "HSE06": 0.89, "DD-PBE0": 0.92, "HISS": 1.14, "HSE06, relaxed": 0.89}, "barrier's_range_across_methods": {"eV": 0.28, "percent_of_their_mean": 30}, "zero-point_change_eV": -0.07, "rates": {"100 °C": {"prefactor_THz": 4.0, "log10_of_the_rate_per_second": {"r²SCAN": 1.0, "HSE06": 0.6, "DD-PBE0": 0.1, "HISS": -2.8, "HSE06, relaxed": 0.6}, "range_in_decades": 3.8, "H's_rate_over_D's": 2.2}, "250 °C": {"prefactor_THz": 2.1, "log10_of_the_rate_per_second": {"r²SCAN": 4.0, "HSE06": 3.8, "DD-PBE0": 3.4, "HISS": 1.3, "HSE06, relaxed": 3.7}, "range_in_decades": 2.7, "H's_rate_over_D's": 1.7}, "400 °C": {"prefactor_THz": 1.5, "log10_of_the_rate_per_second": {"r²SCAN": 5.7, "HSE06": 5.5, "DD-PBE0": 5.3, "HISS": 3.7, "HSE06, relaxed": 5.5}, "range_in_decades": 2.1, "H's_rate_over_D's": 1.5}}}]}], "note_on_the_runs": "A run of rough relaxations has up to four, with the time of all and the steps of the longest.", "run_times": ["rough r²SCAN relaxations of a search, in our DFT code, 16 runs (169 atoms): 97 to 520 s each on 8 vCPUs (AMD EPYC, Intel Xeon).", "rough r²SCAN bands, with their saddles and descents, in our DFT code, 54 runs (169 atoms): 208 to 4,223 s each on 8 vCPUs (AMD EPYC, Intel Xeon).", "a rough r²SCAN saddle and its descents, in our DFT code, 2 runs (169 atoms): 428 to 634 s each on 4 vCPUs (AMD EPYC 9755, Intel Xeon).", "r²SCAN saddle search and single point, in our DFT code, 6 runs (169 atoms): 227 to 324 s each on 8 vCPUs (AMD EPYC).", "single points in HSE06, DD-PBE0, HISS, with the search for lower states, in our DFT code, 2 runs (169 atoms): 40 to 55 s each on one H100.", "HSE06 saddle search and single point, in our DFT code (169 atoms): 30 s on one H100.", "r²SCAN relaxation and single point, in our DFT code, 5 runs (169 atoms): 227 to 272 s each on 8 vCPUs (AMD EPYC).", "single points in HSE06, DD-PBE0, HISS, with the search for lower states, in our DFT code, 8 runs (169 atoms): 37 to 51 s each on one H200.", "HSE06 relaxation and single point, in our DFT code (169 atoms): 31 s on one H100.", "the whole cell's rough r²SCAN force constants, by finite differences, in our DFT code, 6 runs (169 atoms): 175 to 195 s each on one H200.", "the whole cell's rough r²SCAN force constants, by finite differences, in our DFT code, 3 runs (169 atoms): 177 to 198 s each on one H100.", "HSE06 saddle search and single point, in our DFT code, 4 runs (169 atoms): 28 to 72 s each on one H200.", "HSE06 relaxation and single point, in our DFT code, 4 runs (169 atoms): 23 to 42 s each on one H200.", "single points in r²SCAN, HSE06, DD-PBE0, HISS, with the search for lower states, in our DFT code, 4 runs (169 atoms): 45 to 52 s each on one H100."]}